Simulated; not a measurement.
{"material": "amorphous SiO₂/largely crystalline HfO₂ with an oxide layer of 75% Dy and 25% B", "family": "dipole layers between amorphous silica and largely crystalline hafnia", "design": {"dopant": "Dy", "codopant": "B", "share": 25}, "added_cations_1e14_per_cm2": {"B": 1.81, "Dy": 5.44}, "method": "Learned potentials made this structure. NEP89 quenched the two films, and PET-MAD relaxed them, and then, with every mass set to 25 u, melted the middle of the stack at 5000 K, held it at 3200 K for 4.5 ps, cooled it to 1400 K in 9 ps and then to 100 K, and relaxed it. r²SCAN in our DFT code at 500 eV (PAW, Γ point, dipole correction) then relaxed it for up to 12 steps, towards 0.12 eV/Å. Atoms tagged 0 stayed where the potentials put them, and those tagged 2 moved as one body. The undoped stacks' and crystalline oxides' values were calculated beforehand in our DFT code, with the same PAW files. A threshold shift is the vacuum step of a blank, which is the same stack with a layer of HfO₂, less this stack's. The learned potential is poor for open 4f shells, so it melted Y in place of Dy, and only the DFT relaxation tells the two apart. There Dy is trivalent, with its 4f electrons held in the core, so their levels are left out of the gap.", "check_against_measurements": "This method missed its check: for six elements, differences between mean shifts were 0.32 V off, where 0.25 was allowed and predicting no change gives 0.44. That supports a large change's direction, and not its size. The other quantities are unchecked. No measured shift was compared for B. Measured with Dy alone, in other stacks: about −0.25 V from a 1 nm cap, of which an unknown share reached the interface (Van Elshocht et al., Journal of Vacuum Science and Technology B 27, 209, 2009).", "limits": "There is no silicon channel, gate metal or fixed charge, and the layer was put at the interface by hand. The potentials have no explicit long-range electrostatics. PET-MAD's energies favour large dipoles more than r²SCAN's do, so it probably exaggerates differences between layers. The slab's free faces can set its gap. The melt's height is fixed by an assumed volume for each oxide, which the added thickness mostly repeats.", "note": "This is one small glass. Its step scatters from glass to glass by 0.6 to 1.2 V, depending on the layer, so only the mean of many is a prediction. A state's shares are as our DFT code divides it among the atoms, and another division would give other shares.", "caution": "Some of these results are doubtful; see the notes after them.", "zero_of_the_shifts": "The blank only adds HfO₂ to HfO₂, which should shift nothing, yet its vacuum step lies 0.26 ± 0.05 V from that of the stack with no layer, for an unknown cause. So the zero of these shifts is unsure by about that much, and those from the blank were mostly more negative than the measured ones. This layer's mean shift is negative from the blank and positive from the stack with no layer, so the calculation doesn't show which way it moves a threshold.", "threshold_shift_of_all_cells_V": {"mean": -0.259, "standard_error": 0.069, "cells": 128, "mean_from_the_stack_with_no_layer": 0.006}, "r2SCAN": {"vacuum_step_hafnia_less_silica_eV": -1.869, "slab_gap_eV": 3.676, "highest_filled_state_shares": {"Si": 0.02, "O": 0.95, "Hf": 0.01, "Dy": 0.01, "B": 0.01}, "lowest_empty_state_shares": {"Si": 0.01, "O": 0.42, "Hf": 0.55, "Dy": 0.02, "B": 0.0}, "threshold_shift_V": 0.45, "largest_force_left_eV_per_angstrom": 0.375, "dopants": {"B": {"effective_coordination_number": 3.46, "oxygen_bond_angstrom": 1.425, "share_of_its_oxygens_on_Si": 0.0, "share_of_its_oxygens_on_Hf": 0.71}, "Dy": {"effective_coordination_number": 5.64, "oxygen_bond_angstrom": 2.284, "share_of_its_oxygens_on_Si": 0.38, "share_of_its_oxygens_on_Hf": 0.73}}, "Si_O_Si_bridges": 40, "oxygens_on_one_Si": 16, "O_O_bonds": 0}, "structure_from_the_learned_potentials": {"cell_angstrom": [10.5, 10.5, 29.0], "elements": "Si O O Si Si Si Si O O Si Si O Si O O O O O O Si O O Si O O O O Si O Si O Si O O O O O O Si O O O Si O Si O Si Si O Si O Si Si O O Si O O O O O O O Si O Si O O O O O O O O O Hf Hf Hf O O O Hf O Hf O Hf O Hf Hf Hf O O O Hf O O Hf Hf O O Hf Hf O O O Hf O O Hf O O Hf O O O O O Hf Hf O O Hf O O Hf O O Hf Hf O O O O O O O O O O O Hf O O O O O O O O Dy Dy O O Dy O Dy O B O Dy B O Dy O", "tags": "00011000001101010111011001100101111101110100111110001101111001001010101012121222221222212211211211212121112211121121212211221222211121121121112211111111111111111111", "positions_angstrom": [[0.76, 0.581, 5.805], [4.452, 4.374, 7.971], [8.65, 3.185, 6.694], [3.374, 2.912, 17.056], [10.024, 3.786, 10.328], [4.683, 7.5, 6.504], [5.706, 1.906, 5.897], [0.191, 9.733, 6.512], [2.17, 0.05, 5.152], [8.631, 1.666, 6.105], [6.331, 7.198, 10.586], [4.76, 7.008, 10.24], [9.533, 9.768, 7.654], [2.749, 6.362, 14.668], [4.379, 6.017, 5.892], [8.952, 4.327, 11.402], [1.183, 1.844, 6.73], [1.405, 0.351, 10.933], [10.252, 2.097, 16.161], [7.971, 0.776, 12.445], [5.341, 3.475, 5.633], [5.486, 10.156, 9.412], [8.418, 5.594, 12.281], [3.704, 10.429, 7.408], [3.813, 7.754, 7.86], [2.816, 8.908, 9.83], [0.926, 4.418, 10.785], [9.352, 4.511, 7.298], [2.787, 3.875, 5.994], [2.834, 4.956, 13.743], [4.206, 8.718, 5.514], [0.734, 5.308, 18.941], [10.154, 10.103, 9.129], [7.815, 1.827, 15.935], [4.014, 10.168, 11.66], [6.514, 0.661, 11.662], [7.197, 1.58, 5.355], [6.318, 8.661, 11.394], [3.593, 3.397, 9.034], [7.08, 6.159, 11.522], [8.646, 0.603, 7.347], [3.558, 4.131, 10.463], [1.56, 3.396, 6.942], [2.054, 3.38, 8.487], [3.448, 7.496, 9.406], [2.494, 9.64, 14.797], [2.334, 5.154, 10.787], [2.473, 9.642, 11.245], [2.345, 6.339, 9.678], [7.62, 7.162, 7.653], [9.89, 1.242, 5.112], [4.726, 0.668, 8.438], [5.52, 10.07, 11.046], [0.196, 9.07, 15.187], [8.622, 8.436, 7.65], [10.374, 0.601, 10.416], [7.135, 7.072, 9.184], [4.006, 1.849, 9.317], [7.834, 5.106, 13.718], [9.582, 4.357, 8.894], [0.354, 4.46, 6.663], [1.824, 8.623, 12.257], [4.675, 0.869, 5.178], [4.265, 4.461, 6.347], [7.996, 10.173, 13.657], [3.661, 10.243, 5.782], [10.178, 2.187, 10.123], [8.454, 5.859, 7.069], [2.574, 5.703, 12.287], [5.608, 1.663, 7.514], [7.969, 2.244, 13.04], [6.298, 7.531, 6.766], [10.239, 5.063, 20.224], [6.533, 1.538, 23.886], [4.371, 4.528, 14.052], [5.095, 1.536, 22.36], [4.041, 10.108, 15.957], [10.35, 5.032, 22.356], [6.207, 10.285, 22.073], [8.978, 5.03, 23.824], [3.681, 6.792, 21.881], [10.345, 1.536, 22.357], [2.31, 5.262, 19.446], [5.092, 8.538, 22.366], [3.679, 10.29, 21.878], [7.68, 10.285, 23.458], [8.939, 3.276, 21.873], [3.726, 6.791, 19.789], [7.683, 6.784, 23.458], [7.684, 3.281, 23.456], [8.832, 3.985, 15.932], [9.968, 1.624, 20.209], [3.722, 8.542, 23.838], [0.847, 8.861, 18.634], [6.245, 5.237, 15.962], [8.933, 6.786, 21.874], [3.624, 10.192, 19.736], [8.456, 10.216, 19.615], [1.281, 8.537, 23.885], [7.313, 1.332, 20.035], [2.43, 6.786, 23.463], [8.364, 2.944, 19.903], [6.216, 3.284, 22.065], [7.671, 6.822, 17.874], [7.827, 8.34, 15.419], [3.712, 3.346, 19.794], [0.967, 3.284, 22.065], [6.539, 5.032, 23.886], [6.153, 8.484, 18.15], [7.478, 8.41, 19.841], [4.86, 4.995, 20.215], [2.432, 3.284, 23.459], [9.91, 10.236, 18.046], [8.753, 2.672, 17.996], [0.959, 6.786, 22.072], [1.8, 0.131, 19.146], [0.957, 10.287, 22.072], [8.738, 6.764, 19.673], [2.428, 10.287, 23.462], [8.974, 8.536, 23.828], [4.835, 6.745, 18.146], [6.445, 8.892, 14.136], [3.723, 1.537, 23.834], [3.688, 3.283, 21.877], [4.755, 6.359, 15.134], [6.208, 6.787, 22.075], [1.286, 5.034, 23.885], [10.344, 8.537, 22.358], [5.099, 5.034, 22.361], [5.565, 7.192, 13.636], [2.481, 2.575, 18.443], [1.885, 8.977, 16.908], [8.93, 10.287, 21.871], [2.568, 4.032, 16.295], [4.46, 1.54, 20.2], [6.534, 8.535, 23.888], [2.414, 8.266, 19.728], [9.982, 8.604, 20.195], [1.281, 1.54, 23.887], [7.697, 4.923, 19.75], [0.55, 4.12, 15.693], [0.448, 4.206, 17.835], [3.727, 5.035, 23.83], [8.973, 1.531, 23.831], [0.127, 6.788, 18.485], [5.216, 8.268, 16.026], [7.415, 9.952, 17.79], [3.649, 1.543, 16.304], [4.916, 8.519, 20.178], [0.821, 7.386, 13.61], [0.448, 1.77, 18.26], [9.532, 6.707, 12.619], [5.389, 10.479, 14.618], [6.923, 3.308, 14.502], [9.214, 0.292, 11.506], [6.216, 5.066, 18.138], [0.024, 5.985, 15.369], [8.839, 2.645, 16.499], [4.57, 9.885, 18.002], [8.393, 6.216, 15.599], [1.473, 9.256, 15.616], [1.55, 4.001, 13.944], [8.812, 10.308, 15.885], [4.674, 3.485, 17.926]]}, "structure_after_r2SCAN": {"cell_angstrom": [10.5, 10.5, 29.0], "elements": "Si O O Si Si Si Si O O Si Si O Si O O O O O O Si O O Si O O O O Si O Si O Si O O O O O O Si O O O Si O Si O Si Si O Si O Si Si O O Si O O O O O O O Si O Si O O O O O O O O O Hf Hf Hf O O O Hf O Hf O Hf O Hf Hf Hf O O O Hf O O Hf Hf O O Hf Hf O O O Hf O O Hf O O Hf O O O O O Hf Hf O O Hf O O Hf O O Hf Hf O O O O O O O O O O O Hf O O O O O O O O Dy Dy O O Dy O Dy O B O Dy B O Dy O", "tags": "00011000001101010111011001100101111101110100111110001101111001001010101012121222221222212211211211212121112211121121212211221222211121121121112211111111111111111111", "positions_angstrom": [[0.76, 0.581, 5.805], [4.452, 4.374, 7.971], [8.65, 3.185, 6.694], [3.226, 2.209, 17.092], [9.985, 3.734, 10.321], [4.683, 7.5, 6.504], [5.706, 1.906, 5.897], [0.191, 9.733, 6.512], [2.17, 0.05, 5.152], [8.631, 1.666, 6.105], [6.342, 7.145, 10.585], [4.778, 6.959, 10.228], [9.533, 9.768, 7.654], [2.681, 5.896, 14.798], [4.379, 6.017, 5.892], [8.898, 4.257, 11.395], [1.183, 1.844, 6.73], [1.36, 0.271, 10.985], [10.001, 1.532, 16.258], [8.006, 0.62, 12.476], [5.341, 3.475, 5.633], [5.478, 10.174, 9.456], [8.423, 5.471, 12.365], [3.704, 10.429, 7.408], [3.813, 7.754, 7.86], [2.815, 8.864, 9.841], [0.894, 4.356, 10.754], [9.352, 4.511, 7.298], [2.787, 3.875, 5.994], [2.71, 4.573, 13.763], [4.206, 8.718, 5.514], [0.494, 4.673, 19.05], [10.183, 10.079, 9.108], [7.569, 1.419, 15.954], [3.956, 10.11, 11.689], [6.469, 0.584, 11.795], [7.197, 1.58, 5.355], [6.262, 8.613, 11.431], [3.592, 3.398, 9.034], [7.162, 6.232, 11.6], [8.646, 0.603, 7.347], [3.55, 4.108, 10.48], [1.56, 3.396, 6.942], [2.054, 3.38, 8.487], [3.447, 7.455, 9.408], [2.317, 8.824, 14.911], [2.3, 5.089, 10.82], [2.42, 9.55, 11.267], [2.348, 6.307, 9.743], [7.62, 7.162, 7.653], [9.89, 1.242, 5.112], [4.726, 0.668, 8.438], [5.458, 10.062, 11.085], [-0.02, 8.654, 15.316], [8.622, 8.436, 7.65], [10.352, 0.541, 10.42], [7.154, 7.052, 9.195], [4.002, 1.846, 9.315], [7.734, 4.923, 13.736], [9.582, 4.357, 8.894], [0.354, 4.46, 6.663], [1.79, 8.486, 12.246], [4.675, 0.869, 5.178], [4.265, 4.461, 6.347], [7.999, 9.986, 13.648], [3.661, 10.243, 5.782], [10.134, 2.13, 10.153], [8.454, 5.859, 7.069], [2.436, 5.513, 12.385], [5.608, 1.663, 7.514], [8.142, 2.081, 13.061], [6.298, 7.531, 6.766], [9.968, 4.377, 20.303], [6.207, 0.882, 23.994], [4.251, 4.116, 13.996], [4.769, 0.881, 22.469], [3.909, 9.41, 16.036], [10.024, 4.376, 22.464], [5.881, 9.63, 22.182], [8.652, 4.375, 23.933], [3.355, 6.136, 21.989], [10.019, 0.88, 22.466], [2.06, 4.583, 19.584], [4.767, 7.882, 22.474], [3.353, 9.634, 21.986], [7.354, 9.629, 23.566], [8.614, 2.621, 21.981], [3.506, 6.098, 19.908], [7.357, 6.129, 23.567], [7.358, 2.626, 23.564], [8.713, 3.512, 15.906], [9.705, 1.044, 20.283], [3.396, 7.886, 23.946], [0.573, 8.301, 18.749], [6.154, 4.772, 15.951], [8.607, 6.131, 21.982], [3.334, 9.553, 19.842], [8.177, 9.6, 19.695], [0.955, 7.881, 23.994], [7.074, 0.746, 20.062], [2.104, 6.131, 23.571], [8.14, 2.36, 19.965], [5.89, 2.629, 22.173], [7.526, 6.242, 17.912], [7.628, 7.9, 15.23], [3.467, 2.68, 19.865], [0.641, 2.628, 22.174], [6.213, 4.377, 23.994], [5.836, 7.874, 18.288], [7.211, 7.78, 19.953], [4.59, 4.296, 20.353], [2.106, 2.628, 23.568], [9.611, 9.682, 18.154], [8.492, 2.24, 18.032], [0.634, 6.13, 22.18], [1.434, -0.503, 19.523], [0.632, 9.632, 22.18], [8.474, 6.151, 19.741], [2.102, 9.632, 23.57], [8.648, 7.881, 23.937], [4.736, 6.034, 18.382], [6.503, 8.512, 13.748], [3.397, 0.881, 23.943], [3.362, 2.627, 21.985], [4.705, 5.942, 15.115], [5.882, 6.132, 22.183], [0.961, 4.378, 23.994], [10.018, 7.881, 22.466], [4.773, 4.378, 22.47], [5.351, 6.897, 13.624], [2.333, 1.789, 18.455], [1.625, 8.967, 17.085], [8.604, 9.631, 21.98], [2.395, 3.308, 16.323], [4.2, 0.886, 20.335], [6.208, 7.88, 23.997], [2.225, 7.574, 19.577], [9.721, 8.003, 20.293], [0.955, 0.884, 23.995], [7.432, 4.346, 19.835], [0.422, 3.63, 15.732], [0.294, 3.593, 17.901], [3.401, 4.38, 23.939], [8.647, 0.876, 23.939], [-0.082, 6.17, 18.624], [4.906, 7.582, 16.375], [7.154, 9.301, 17.856], [3.613, 0.882, 16.301], [4.617, 7.889, 20.314], [0.975, 7.14, 13.671], [0.222, 1.165, 18.333], [9.58, 6.493, 12.798], [5.29, 9.694, 14.662], [6.907, 3.012, 14.484], [9.15, 0.133, 11.431], [6.09, 4.403, 18.104], [-0.012, 5.52, 15.558], [8.647, 2.172, 16.532], [4.338, 9.337, 18.13], [8.363, 5.852, 15.698], [1.238, 8.85, 15.763], [1.417, 3.639, 13.95], [8.516, 9.858, 15.992], [4.466, 2.866, 18.002]]}, "notes_on_the_results": {"known_limit": "Where our DFT code holds a lanthanide's 4f shell in the core, it uses pslibrary's PAW files with an added f projector. That projector was set by agreement with VASP, so a repeat in VASP isn't wholly independent. "}, "run_times": ["melt and quench of 2 cells with the learned potential PET-MAD, 64 runs (164 atoms): 3,274 to 5,510 s each on 4 vCPUs (AMD EPYC).", "r²SCAN relaxation in our DFT code, 128 runs (164 atoms): 138 to 979 s each on 16 vCPUs (AMD EPYC, Intel Xeon).", "HSE06 single point in our DFT code, 4 runs (164 atoms): 504 to 807 s each on 16 vCPUs (AMD EPYC)."]}